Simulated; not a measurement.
{"formula": "Y3Fe2Si4", "space_group": "C2/m", "property": "orbital make-up of the electronic states", "method": {"name": "r²SCAN, with Löwdin's projections of the states", "program": "our DFT code", "known_error": "In our tests on 61 crystals, our DFT code and VASP agreed within 0.05 eV on a centre and 1 point on a share nine times in ten, but another choice of orbitals often changes a share by 10 to 60% of itself, and typically moves a centre by 0.1 eV, or by 0.3 for an early metal's d and 0.7 for a metal's p."}, "notes": ["Our DFT code projects the states on free atoms' orbitals, made orthogonal by Löwdin's method, and our own script averages over energy, so counts and shares are approximate.", "A shell's centre is the mean energy of the middle 80% of its filled states, over all its element's atoms, and its marks are the means around their 10% and 90% points. Its count includes its share of the bonds, so a formally empty shell has one too.", "Energies are from the Fermi level, and states are counted down to −12 eV, or −17 for Y 4d and Si 3p. A shell may have gaps between its marks, so its centre is a mean and needn't be a level. Weight in a distant band can pull a mark far out, and the centre too.", "Densities of states are of both spins, and are converged to about 5%, except beside narrow peaks and in dips. Those at the Fermi level are averaged over about 0.1 eV, so beside a steep edge they take in its tail.", "The rest of the states lies in shells that aren't named, such as most elements' outer s, or in no orbital, as between the atoms. Most metals' empty p shells aren't projected on, so their neighbours' counts and shares take in part of that weight.", "The d shell of Y is wide enough to take in part of the neighbours' states, so its weight in the filled states and at the Fermi level can be too high.", "The remaining notes are on the crystal's structure and ground state.", "r²SCAN puts the magnetic metals Cr, Fe and Co too low in energy beside many of their compounds, so one that has been made can seem unstable, most of all where that element is among its competing phases.", "r²SCAN can give a metal moments that are too large, or that the real one lacks, and can choose the wrong order."], "caution": "The crystal's structure or ground state is in some doubt; see the notes after the results.", "structure": {"cell": {"a": 10.547, "b": 4.089, "c": 7.991, "beta": 107.6}, "sites": [["Y", "2a", 0, 0, 0], ["Y", "4i", 0.3783, 0, 0.3079], ["Fe", "4i", 0.3159, 0, 0.6491], ["Si", "4i", 0.1055, 0, 0.4095], ["Si", "4i", 0.2809, 0, 0.9252]], "relaxed_in": "r²SCAN", "starting_structure": "a calculated one from the Alexandria database"}, "values": {"filled_shells": {"Y 4d": {"electrons_per_atom": 2.2, "centre_eV": -2.61, "lower_mark_eV": -7.6, "upper_mark_eV": -0.5}, "Fe 3d": {"electrons_per_atom": 6.9, "centre_eV": -2.32, "lower_mark_eV": -3.9, "upper_mark_eV": -0.6}, "Si 3p": {"electrons_per_atom": 3.0, "centre_eV": -3.08, "lower_mark_eV": -5.8, "upper_mark_eV": -1.2}}, "states_at_the_fermi_level_per_eV_per_atom": 0.38, "mean_states_per_eV_per_atom_in_ranges_from_the_fermi_level": {"−1.5 to 0 eV": 0.66, "−0.3 to 0 eV": 0.4, "0 to 0.3 eV": 0.58, "0 to 1.5 eV": 0.54}, "shares_at_the_fermi_level_percent": {"Fe 3d": 39, "Y 4d": 37, "Si 3p": 15, "the rest": 9}, "states_at_the_fermi_level_per_eV_per_atom_of_its_element": {"Y 4d": 0.42, "Fe 3d": 0.66, "Si 3p": 0.13}}, "ground_state": {"method": "r²SCAN", "program": "our DFT code", "energy_above_hull_meV_per_atom": 66, "magnetic_order": "antiferromagnetic"}, "notes_on_the_results": {"notes": ["Within 1.5 eV of the Fermi level the density of states, per eV and atom and averaged over about 0.1 eV, is highest (0.86) at the lower end of that range. Within 1.5 eV of the Fermi level it is lowest (0.35) at −0.05 eV.", "The remaining notes are on the crystal's structure and ground state.", "In its magnetic order, a distortion shifts atoms by up to 0.03 Å, which is averaged out in the structure that is given."]}, "run_times": {"this_property": ["Our DFT code, r²SCAN single point with density of states (18 atoms, 175 k-points, 1,053-point k-mesh for the density of states, spin-polarised): 4.5 min on 16 vCPUs (AMD EPYC)."]}}